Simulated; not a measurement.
{"step": "SiFCH3* → CH3* + SiF*", "face": "tetragonal WSi₂(112)", "about": "Part of a network of reactions for the thermal atomic layer deposition of WSi2 on itself. The slab was cut from the crystal at rev-vdW-DF2's lattice (a = 3.226, c = 7.858 Å), and is 8.4 Å thick, with its lowest 57% of atoms held and Si outermost. In rev-vdW-DF2 it had the lowest surface energy of 19 endings of 9 low-index faces that aren't polar, each in its smallest cell, at chemical potentials midway between those of the film's equilibria with its two neighbouring solids. In rev-vdW-DF2's tests of this slab with Cl, CO and an adatom, a finer k-mesh than the energies' moved an energy of adsorption by up to 0.005 eV (0.3%), a wider cell (where the site was the same) by 0.04 eV (2.4%), and more held layers by 0.09 eV (5.5%), where the percentages are of those energies' mean size. Its outer atoms shift off their symmetric places, in patterns that lie within 0.02 eV a cell of one another. The film is taken to be this form of the crystal, though it may grow in another, or be amorphous.", "method": "Plane-wave PAW DFT in our DFT code. rev-vdW-DF2 made the structures and vibrations, from starts that learned potentials proposed, and r²SCAN+rVV10, optB88-vdW and RPBE are single points on those structures. optB88-vdW is close kin to rev-vdW-DF2, so their agreement shows little, and RPBE has no dispersion, so it binds large fragments too weakly. A star marks what is adsorbed. Each fragment is alone in its cell on a clean face, where a film that grows is crowded and rough. Energies are electronic, with no zero-point energy unless they say so. The slab is W24Si60, with its lowest 48 atoms held, in a cell of 1.24 nm² by 25 Å, with a dipole correction. Its k-mesh is 2×2 shifted for structures and 3×3 for energies, which are extrapolated from a Gaussian smearing of 0.2 eV. Each energy had a search for lower electronic states. rev-vdW-DF2's also tested for a magnet, and the other methods have spin only where it found one. Wavenumbers are with the slab held still, so by the reduced mass the stretch of a bond to one of its atoms is too low, by up to about half where that atom is much the lighter. Reactants and products are each at their lowest found, and apart, from runs that aren't among those timed here. Atoms count as bonded within 1.22 times the sum of their covalent radii plus 0.1 Å, and hollows of different stacking aren't told apart.", "search": "The learned potential PET-MAD began 18 scans and 40 guesses with the bonds half made, and refined the lowest, which it also tried at 24 other places. Another learned potential climbed from 32 copies of the lowest tops. DFT tried 2 of the lowest paths, and a lower one may exist. Moves between sites and conformers are taken to be faster than the step. One calculator jumped between all these structures, which is the likely cause of any warning on its trajectory's energy.", "known_errors": ["Against 15 barriers of small molecules on Ru, Rh, Ir and NiAl, derived from measurements (three are those of functionals that match molecular beams, one of them RPBE), the mean absolute error was 0.41 eV (46% of the mean size) in rev-vdW-DF2, 0.50 (55%) in r²SCAN+rVV10, 0.35 (39%) in optB88-vdW and 0.16 (18%) in RPBE. On average rev-vdW-DF2 put the 7 from the gas 0.56 eV (77%) too low, the 5 splittings on the surface 0.29 eV (31%) too low and the 3 recombinations 0.28 eV (22%) too high. In rev-vdW-DF2, 29 differences between them of over 0.2 eV (0.87 on average) were 58% off, and 86% had the right sign. So rev-vdW-DF2 missed our pass mark (0.2 eV and 25%, with differences under 50% off and 85% right in sign). RPBE met it. Trends between faces are barely tested. No measured case had a halogen, a precursor or a large ligand, or was on Mo or a silicide.", "A random 162 steps were searched again on PET-MAD alone, about three times as hard and from another seed. In rev-vdW-DF2 its top was over 0.1 eV lower (about 14% of a typical barrier) in 24, and that much higher in 11. Only 10 of the lower ones were converged saddles that lead to the products, and those were at most 0.5 eV lower.", "As a test of the program alone, VASP made r²SCAN+rVV10 single points on the same structures for 1099 steps of smaller fragments without spin. Its barriers differed from our DFT code's by a mean 0.004 eV (0.6% of their mean size), and by at most 0.03."], "outcome": "The top is a saddle that was converged on DFT's forces, with a negative curvature along its mode. DFT relaxations from its two sides gave the structures before and after it. Those could stop at 0.05 eV/Å, so either may be a shelf and no true minimum.", "top_above_the_reactants_eV": {"rev-vdW-DF2": 1.21, "r²SCAN+rVV10": 1.22, "optB88-vdW": 1.33, "RPBE": 1.28, "range": "0.12 eV, 10% of their mean size (0.12 eV without RPBE)"}, "reaction_energy_eV": {"rev-vdW-DF2": -0.08, "r²SCAN+rVV10": -0.13, "optB88-vdW": 0.02, "RPBE": -0.14, "range": "0.16 eV, of values near zero (0.15 eV without RPBE)", "signs": "too near zero to tell"}, "rates": {"about": "By transition-state theory, at kT/h over the highest in free energy of the top and the two sides, with no tunnelling, diffusion or count of equivalent paths. Where two fragments meet, a constant is per site, and is to be multiplied by both coverages. The adsorbate's atoms vibrate harmonically on a rigid slab, with imaginary modes and those under 50 cm⁻¹ raised to that, which understates the entropy of what is loosely bound.", "°C": [200, 300, 400], "forward": {"rev-vdW-DF2_zero_point_change_to_the_top_eV": -0.04, "rev-vdW-DF2_prefactor_over_the_top_at_300_°C_per_s": "2.5e+12", "log10_rate_constant_per_s": {"rev-vdW-DF2": [0.0, 2.2, 3.7], "r²SCAN+rVV10": [-0.2, 2.0, 3.6], "optB88-vdW": [-1.4, 1.1, 2.8], "RPBE": [-0.8, 1.5, 3.2], "range": [1.4, 1.1, 0.9], "range_without_RPBE": [1.4, 1.1, 0.9]}}, "backward": {"rev-vdW-DF2_zero_point_change_to_the_top_eV": -0.03, "rev-vdW-DF2_prefactor_over_the_top_at_300_°C_per_s": "2.3e+12", "log10_rate_constant_per_s": {"rev-vdW-DF2": [-1.0, 1.3, 3.0], "r²SCAN+rVV10": [-1.7, 0.7, 2.5], "optB88-vdW": [-1.4, 1.0, 2.7], "RPBE": [-2.5, 0.1, 1.9], "range": [1.5, 1.2, 1.1], "range_without_RPBE": [0.7, 0.6, 0.5]}}}, "in_rev-vdW-DF2": {"apart": {"SiFCH3*": "Si to 1 Si and 1 W", "CH3*": "C to 1 Si", "SiF*": "Si to 4 Si and 1 W"}, "along_the_path": {"before": {"eV_against_the_top_on_the_structures_mesh": -0.28, "parting_C1–Si5_Å": 1.91, "bonded": "Si to 3 Si and 1 W"}, "top": {"eV_against_the_top_on_the_structures_mesh": 0.0, "parting_C1–Si5_Å": 2.1, "bonded": "C to 1 Si; Si to 4 Si and 1 W"}, "after": {"eV_against_the_top_on_the_structures_mesh": -1.28, "parting_C1–Si5_Å": 3.56, "bonded": "C to 1 Si; Si to 5 Si and 2 W"}}, "at_the_top": {"bonds_to_the_slab_Å": {"C1–Si(s)": [2.28], "Si5–Si(s)": [2.4, 2.5, 2.61, 2.9], "Si5–W(s)": [2.64]}, "own_bonds_Å": {"C1–H2": 1.11, "C1–H3": 1.1, "C1–H4": 1.1, "C1–Si5": 2.1, "Si5–F6": 1.63}, "bader_charge_e": -0.27, "bader_charges_e": {"C1": -0.7, "H2": 0.04, "H3": 0.06, "H4": 0.05, "Si5": 1.15, "F6": -0.87}, "work_function_eV": {"clean": 4.63, "with_it": 4.36}, "d_band_centre_of_the_bonded_atoms_when_clean_eV": -0.31, "largest_move_of_a_slab_atom_Å": 0.47, "wavenumbers_cm-1": "152i 96 125 146 159 216 264 322 385 616 710 785 1201 1362 1371 2893 2960 3032", "structure_Å": "C1 0.00 0.00 2.03; H2 0.36 -1.05 2.05; H3 -1.01 -0.04 2.46; H4 0.69 0.56 2.68; Si5 -0.30 1.53 0.63; F6 -0.48 2.60 1.85; Si(s) 0.60 -0.57 -0.09; Si(s) -0.77 2.28 -1.82; W(s) 1.65 1.50 -1.14; Si(s) 0.90 3.90 -0.52; Si(s) -2.35 0.58 -0.45"}}, "doubts": ["Some of these results are doubtful; see the notes after them."], "notes_on_the_results": {"doubts": ["SiF* moves distant atoms of the slab by up to 0.41 Å, so its energy may include a change of the face itself."]}, "run_times": ["a search for a fragment's poses with the learned potential PET-MAD (90 atoms): 477 s on 16 vCPUs (AMD EPYC).", "a search for a step's saddles with the learned potential PET-MAD (90 atoms): 630 s on 16 vCPUs (AMD EPYC).", "rev-vdW-DF2 search for a saddle and its ends in our DFT code, with the learned potential PET-MAD choosing the steps (90 atoms): 682 s on 16 vCPUs (AMD EPYC).", "rev-vdW-DF2 relaxation of a slab in our DFT code (84 atoms): 26 s on 16 vCPUs (AMD EPYC).", "rev-vdW-DF2 single point on a slab in our DFT code, with a search for lower electronic states, 3 runs (84 to 90 atoms): 16 to 275 s each on 16 vCPUs (AMD EPYC).", "r²SCAN+rVV10 single point on a slab in our DFT code, with a search for lower electronic states, 2 runs (84 to 90 atoms): 82 to 199 s each on 16 vCPUs (AMD EPYC).", "optB88-vdW single point on a slab in our DFT code, with a search for lower electronic states, 2 runs (84 to 90 atoms): 29 to 59 s each on 16 vCPUs (AMD EPYC).", "RPBE single point on a slab in our DFT code, with a search for lower electronic states, 2 runs (84 to 90 atoms): 19 to 50 s each on 16 vCPUs (AMD EPYC).", "searches for saddles and their ends with a learned potential, and not DFT (90 atoms): 23 s on one shared H100.", "rev-vdW-DF2 force constants of an adsorbate by finite differences in our DFT code (90 atoms): 634 s on 16 vCPUs (AMD EPYC)."]}